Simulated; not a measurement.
{"formula": "CuGaS2", "space_group": "I-42d", "property": "how the gap and the moments change with volume and pressure", "method": {"name": "a calculation under pressure, starting from the crystal as relaxed in PBEsol", "program": "our DFT code", "run_in": "PBEsol", "as_run": ["Our DFT code calculated the response to pressure, in PBEsol."], "in_general": "The crystal is held at 2% less and more volume, or 1% if its gap is narrow, with its shape and atoms relaxed, in the ground state's own method and magnetic order. The gap is that method's own, and not a hybrid's. No slope counts where the two sides differ widely, as when another band edge or spin state takes over. Our DFT code or VASP gives each cell's forces, stress, moments and levels. Our DFT code relaxes the atoms, and our own scripts do so for VASP, whose stress they correct for its cutoff. They also choose the cells and take differences."}, "values": {"gap's_slope_with_the_logarithm_of_the_volume_in_eV": -5.08, "gap's_slope_with_pressure_in_meV_per_GPa": 57.7, "least_direct_gap's_slope_with_the_logarithm_of_the_volume_in_eV": -5.08, "growth_of_the_moments_for_1%_more_volume_in_%": null, "bulk_modulus_under_hydrostatic_pressure_in_GPa": 88}, "structure": {"cell": {"a": 5.28, "c": 10.483}, "sites": [["Cu", "4a", 0, 0, 0], ["Ga", "4b", 0, 0, 0.5], ["S", "8d", 0.2454, 0.25, 0.125]], "relaxed_in": "PBEsol", "starting_structure": "a measured one from the Crystallography Open Database"}, "notes_on_the_results": {"notes": ["Our DFT code calculated the response to pressure, in PBEsol.", "Under pressure: with 2% less and more volume (steps of 0.02 in ln V), and the shape and atoms relaxed, the pressure changes by +1.85 and −1.68 GPa, which is a bulk modulus of 88.1 GPa. Each 1% of volume changes a by 0.34% and c by 0.32%.", "The PBEsol gap changes by +103 meV when squeezed and by −101 meV when stretched, so dE/d ln V is −5.08 eV and dE/dP is 57.7 meV per GPa.", "The gap stays direct, so the least direct gap has the same slope."]}, "run_times": {"this_calculation": ["Our DFT code, PBEsol relaxation in a fixed cell, 5 runs (8 atoms, 245 k-points): from 5 s (1 step) to 13 s (3 steps) on 4 vCPUs, summing to 41 s.", "Our DFT code, PBEsol single point with band energies, 3 runs (8 atoms, 147 k-points, bands at 40 k-points): 7 s each on 4 vCPUs, summing to 21 s.", "Together these used 4.1 vCPU-minutes."]}}